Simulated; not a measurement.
{"material": "amorphous Sb₃₂Ge₂₅Ga₁₃S₃₀", "nominal_atomic_percent": {"Ga": 13.0, "Ge": 25.0, "S": 30.0, "Sb": 32.0}, "how_its_cells_were_made": "A learned potential (a NEP) cooled 6 melts of about 100 atoms (starting temperature 1200 K) at 0.7 K/ps, under 0.3 GPa, and another, PET-MAD, annealed them. VASP, in r²SCAN+rVV10 without spin, then relaxed each glass's atoms and volume at 0 K. The melts were cooled under a load, which was chosen to bring six trial glasses near their measured densities. So fast a quench leaves more disorder than a real glass has, and the composition may really crystallise or unmix.", "cell": "Number 2 of 6. One cell's values scatter about the glass's.", "atoms_in_the_cell": {"Ga": 13, "Ge": 26, "S": 31, "Sb": 33}, "structure": {"method": "A learned potential's quench, last relaxed in r²SCAN+rVV10 by our DFT code.", "cubic_cell_side_angstrom": 14.026, "positions_angstrom": {"Ga": [[4.45, 13.36, 8.74], [4.67, 0.46, 12.13], [9.99, 7.14, 5.55], [6.47, 5.27, 7.26], [11.52, 5.38, 7.63], [4.26, 2.68, 6.31], [7.6, 13.07, 10.48], [1.49, 11.11, 8.46], [12.99, 13.99, 7.98], [11.69, 13.51, 12.91], [2.76, 12.34, 11.66], [3.47, 5.1, 9.08], [6.16, 2.48, 9.48]], "Ge": [[13.54, 3.13, 8.94], [9.54, 12.51, 7.72], [10.64, 1.02, 3.84], [13.31, 8.25, 7.9], [13.1, 1.25, 4.22], [13.71, 13.76, 2.29], [9.18, 8.42, 11.84], [12.68, 6.26, 11.68], [11.9, 12.47, 1.15], [12.81, 8.34, 10.3], [11.29, 8.96, 6.65], [9.3, 1.77, 0.06], [10.52, 2.65, 2.02], [9.8, 10.08, 8.24], [7.61, 10.08, 12.81], [2.3, 2.98, 3.11], [13.22, 12.17, 11.39], [10.9, 7.32, 13.3], [0.35, 4.73, 10.61], [0.19, 9.92, 11.48], [3.23, 3.88, 12.51], [2.77, 5.83, 0.04], [10.36, 4.96, 10.64], [2.21, 1.34, 1.21], [9.99, 13.05, 2.56], [0.64, 3.23, 6.68]], "S": [[1.25, 3.09, 11.93], [9.33, 13.96, 9.37], [1.15, 9.28, 7.17], [10.49, 1.25, 12.25], [1.96, 6.24, 10.29], [4.05, 2.07, 13.74], [4.59, 12.42, 13.0], [11.3, 3.46, 8.89], [10.34, 6.67, 9.11], [3.25, 1.59, 4.61], [2.29, 10.37, 10.53], [13.55, 1.1, 9.81], [2.86, 12.53, 7.39], [8.54, 12.07, 12.28], [6.05, 11.87, 9.39], [5.53, 1.14, 7.7], [5.69, 4.16, 5.44], [6.7, 1.09, 11.28], [0.91, 13.09, 12.62], [2.71, 3.21, 7.94], [0.25, 0.85, 6.21], [7.62, 3.98, 8.75], [11.25, 13.48, 6.66], [9.72, 7.76, 3.36], [4.75, 6.57, 8.02], [3.18, 0.26, 10.4], [4.75, 4.04, 10.76], [13.41, 11.93, 9.0], [10.69, 5.0, 5.62], [7.78, 7.08, 6.42], [13.69, 6.08, 7.44]], "Sb": [[8.52, 1.59, 5.29], [5.03, 8.03, 4.29], [13.77, 1.44, 0.19], [2.4, 6.91, 4.78], [13.86, 3.84, 3.81], [0.16, 6.64, 13.99], [2.09, 11.54, 4.44], [7.8, 9.98, 1.41], [9.04, 5.71, 0.36], [3.66, 5.27, 2.61], [5.46, 9.39, 11.38], [6.61, 1.09, 3.17], [6.91, 7.21, 1.51], [3.94, 9.13, 1.86], [7.57, 3.59, 13.17], [10.84, 10.08, 10.68], [7.23, 7.34, 10.31], [11.79, 9.83, 0.58], [6.49, 3.66, 1.84], [7.92, 13.7, 1.06], [12.06, 10.76, 4.86], [12.11, 8.43, 3.09], [4.84, 10.87, 5.01], [9.27, 11.12, 4.18], [12.69, 3.89, 1.17], [7.31, 9.02, 7.98], [2.07, 12.67, 1.7], [4.83, 7.57, 13.58], [5.43, 11.54, 2.23], [0.57, 9.5, 0.01], [8.96, 4.56, 2.98], [1.34, 9.03, 3.16], [7.74, 12.89, 5.83]]}}, "density": {"method": "The volume that VASP's r²SCAN+rVV10 gave after the learned potential's quench.", "known_error": "It was about 4% under the measured density in 32 chalcogenide glasses and films.", "g_per_cm3": 4.7}, "thermal_conductivity": {"method": "Calculated by the harmonic theory of Allen and Feldman, in r²SCAN+rVV10 without spin, by our plane-wave PAW DFT code. That relaxed the cell's atoms again at its volume, to 0.003 eV/Å, and found its force constants by perturbation theory, at 420 eV and Γ. They were interpolated to 4×4×4 wavevectors, with the long-ranged forces of the Born charges. A mode's diffusivity sums its couplings to the others by the heat flux, and we gave that sum's delta function a Gaussian's standard deviation of 0.47 meV, which is four spacings of the lower half of the modes. The modes have Bose–Einstein statistics, and the structure is frozen at every temperature. Anharmonicity, the long free paths of sound waves, any electrons' heat and a film's interfaces are left out.", "known_error": "It usually reads low, and it failed its check on changes. For about 35 chalcogenide glasses and films at room temperature, it gave a median of about 0.75 of the measured value, and 0.6 to 1.15 for eight in ten. Most bulk selenides read about 0.7, as did Ge₂Sb₂Te₅, the best-measured film, while one laboratory's films and two Te-rich glasses mostly read high. It followed the changes among bulk Ge–Ga–Se glasses, but among like tellurides it did worse than assuming none. Other temperatures are unchecked, and many such glasses soften or crystallise below 600 K.", "at_300_k_w_per_m_k": 0.172, "along_x_y_and_z_at_300_k_w_per_m_k": [0.172, 0.183, 0.161], "by_temperature_w_per_m_k": {"100 K": 0.149, "150 K": 0.161, "200 K": 0.167, "250 K": 0.17, "300 K": 0.172, "400 K": 0.174, "500 K": 0.175, "600 K": 0.175}}, "dielectric_response": {"method": "Perturbation theory in r²SCAN+rVV10 by our DFT code, on one shifted k-point, with the ions' part from the harmonic modes at Γ. One soft mode can dominate that part in a cell.", "known_error": "These weren't checked against measurements, and defect levels in a quenched cell's gap can inflate them. In 99 chalcogenide cells the electronic constant was a median 6% above that of a method in VASP, and the static one 9%. In this cell, the program warned that the k-points may be too few for this response.", "electronic_dielectric_constant": 14.0, "static_dielectric_constant": 20.3, "mean_born_charges_e": {"Ga": 2.89, "Ge": 1.14, "S": -2.38, "Sb": 0.2}}, "run_times": ["r²SCAN+rVV10 relaxation, perturbation theory with a field and Allen–Feldman sums in our DFT code (103 atoms): 2,766 s on 16 vCPUs (AMD EPYC)."]}